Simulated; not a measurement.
{"formula": "SrCaAg2Bi2", "space_group": "P3m1", "property": "refractive index and optical absorption", "method": {"name": "r²SCAN+rVV10 by independent particles, moved to HSE06's gap, without excitons, local fields, phonons or spin–orbit coupling", "program": "dft"}, "caution": "Some of these results are doubtful; see the notes after them.", "values": {"refractive_index_at_589_nm": null, "onset_of_direct_absorption_at_1_per_μm_eV": null}, "structure": {"cell": {"a": 4.862, "c": 8.052}, "sites": [["Sr", "1a", 0, 0, 0], ["Ca", "1a", 0, 0, 0.4961], ["Ag", "1b", "1/3", "2/3", 0.3193], ["Ag", "1c", "2/3", "1/3", 0.7793], ["Bi", "1b", "1/3", "2/3", 0.7111], ["Bi", "1c", "2/3", "1/3", 0.2289]], "relaxed_in": "r²SCAN+rVV10", "starting_structure": "a calculated one from the Open Quantum Materials Database"}, "ground_state": {"method": "r²SCAN+rVV10", "program": "dft", "energy_above_hull_meV_per_atom": 3, "magnetic_order": "none"}, "notes_on_the_results": {"notes": ["The unshifted direct gap is under 0.15 eV. The dipoles grow as one over that gap, and a shift doesn't shrink them, so the absorption near the edge can be far too high. So none of the figures in these notes is given as a value.", "Optical spectrum by independent particles, in the DFT code with r²SCAN+rVV10, without excitons, local fields, phonons or spin–orbit coupling. Every transition is moved up by 0.07 eV, which makes the least direct gap 0.13 eV, as in HSE06. That is also its band gap.", "The transition across r²SCAN+rVV10's least direct gap, at Γ, is allowed: its Kane energy 2|p|²/m is 2.38 eV, as a mean over polarisations (3.6 across c and 0.00 along c). That is summed over the 2 transitions within about 0.03 eV of the lowest.", "Averaged over polarisations, absorption reaches 1 per μm (10⁴ cm⁻¹) at 0.24 eV, which is 0.11 eV above the band gap of 0.13 eV, and 10 per μm at 1.36 eV. At 589 nm (2.10 eV) it is 32 per μm.", "Some polarisation reaches 1 per μm at 0.19 eV, and at 0.51 eV all of them do, a spread of 0.32 eV. By axis, it is first reached at 0.19 eV across c and 0.51 eV along c.", "Up to 7 eV, the mean ε₂, smoothed by 0.1 eV, has a peak of 32 at 2.6 eV.", "With the ions held, the mean permittivity is 20.53 in the static limit, for a long-wave index of 4.53 and a birefringence of 0.614. At 589 nm the mean refractive index is 4.65 (4.56 across c and 4.81 along c), with a birefringence of 0.252. That photon's energy lies above the direct gap, so the index there is the real part of a complex one, and can change fast with the wavelength. The mean index rises by 0.5626 from 656 to 486 nm, for an Abbe number of 6.5, which doesn't count, since the crystal absorbs at or near those wavelengths.", "Sunlight (AM1.5G) offers 69.0 mA/cm² above the band gap of 0.13 eV, of which a film 500 nm thick on a mirror, with no reflection at its front, absorbs 67.7. With only the radiative loss of a perfect absorber with that gap, the film's efficiency would be 0.4%.", "The shift exceeds the gap that it corrects, so the strength of the absorption near the edge is uncertain. With Bi, spin–orbit coupling could lower the edge by anything from almost nothing to about 1.2 eV, and no value from this spectrum is corrected for that. If p, d or f levels of Bi form a band edge, spin–orbit coupling mixes them, which can shrink the spread between polarisations.", "The remaining notes are on the crystal's structure and ground state.", "In r²SCAN+rVV10, a gap as narrow as this crystal's is often half the real one, or less.", "Spin–orbit coupling takes the ground state's density of states at the Fermi level from 0.00 to 0.03 per eV per atom."], "on_the_method": {"known_error": "Our tests don't cover a spectrum that fails its checks."}}, "run_times": {"this_property": ["HSE06 single point with band energies, 3 runs (6 atoms, 144 k-points): from 37 s to 41 s (both of those: bands at 4 k-points) on 16 vCPUs (AMD EPYC), summing to 2.0 min.", "r²SCAN+rVV10 single point with independent-particle optics, 2 runs (6 atoms, 450 k-points): 40 s (1 k-point for the optics, 19 empty bands) and 5.3 min (41 empty bands, k·p interpolation between the k-points) on 4 vCPUs (AMD EPYC).", "Together these used 56 vCPU-minutes."]}}